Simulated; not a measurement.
{"formula": "Ni2NbSn", "space_group": "Fm-3m", "property": "the elastic constants, and the bulk, shear and Young's moduli, in a hybrid", "method": {"name": "small strains in a hybrid, starting from the crystal as relaxed in HSEsol", "program": "dft", "run_in": "HSEsol", "as_run": ["The DFT code strained the relaxed crystal in HSEsol. Its stresses are corrected for a coarse k-mesh by runs of r²SCAN. r²SCAN has next to no gap there, so that correction is rough."], "in_general": "The crystal is strained slightly along each independent direction, in the hybrid that relaxed it and its own magnetic order. Each cell's atoms are relaxed on a coarse k-mesh, and r²SCAN's change of stress on a fine one corrects for that, except in a magnetic or correlated insulator, or where a strain nearly closes r²SCAN's gap. The moduli are Hill's means at 0 K. The DFT code relaxes the crystal and each strained cell's atoms, and gives the stresses. Our own scripts combine them and fit the constants.", "caveats": ["Those differ slightly, which adds to the error of any difference between the runs, and can by itself fail a check."]}, "caution": "Some of these results are doubtful; see the notes after them.", "structure": {"cell": {"a": 6.08}, "sites": [["Ni", "8c", 0.25, 0.25, 0.25], ["Nb", "4a", 0, 0, 0], ["Sn", "4b", 0.5, 0.5, 0.5]], "relaxed_in": "HSEsol", "starting_structure": "a measured one from the Crystallography Open Database"}, "values": {"bulk_modulus_in_GPa": 207, "shear_modulus_in_GPa": 62, "Young's_modulus_in_GPa": 168}, "notes_on_the_results": {"notes": ["The DFT code strained the relaxed crystal in HSEsol. Its stresses are corrected for a coarse k-mesh by runs of r²SCAN. r²SCAN has next to no gap there, so that correction is rough.", "Elastic constants in GPa (atoms relaxed under strains of about 2%): C₁₁ = 246, C₁₂ = 188, C₄₄ = 102.", "A polycrystal, by Hill's mean: bulk modulus 207 GPa, shear modulus 61.7 GPa, Young's modulus 168 GPa, Poisson's ratio 0.36. The crystal is so anisotropic that the mean is only a rough guide, since Reuss's and Voigt's bounds put the shear modulus between 50.8 and 72.7 GPa.", "With 512 k-points on the coarse mesh in place of 343, the bulk and shear moduli are 207 and 63.3 GPa, and single strains' stiffnesses move by up to 7%.", "Held at the hybrid's lattice and not its own, and with its atoms relaxed, r²SCAN gives a bulk modulus of 221 GPa and a shear modulus of 53.7 GPa."], "on_the_method": {"caveats": ["With 512 k-points on the coarse mesh in place of 343, the bulk and shear moduli are 207 and 63.3 GPa, and single strains' stiffnesses move by up to 7%."]}}, "run_times": {"this_calculation": ["r²SCAN relaxation in a fixed cell for the elastic constants (4 atoms, 17×17×17 k-mesh, 1 step): 17 s on 4 vCPUs (Intel Xeon).", "r²SCAN relaxation in a fixed cell for the elastic constants, 2 runs (4 atoms, 17×17×17 k-mesh): 24 s (1 step) and 29 s (3 steps) on 16 vCPUs.", "HSEsol relaxation in a fixed cell for the elastic constants, 2 runs (4 atoms, 7×7×7 k-mesh, 3 steps): 72 s to 2.3 min each on 16 vCPUs.", "r²SCAN single point for the elastic constants, 4 runs (4 atoms): from 5 s (7×7×7 k-mesh) to 6 s (8×8×8 k-mesh) on 4 vCPUs (Intel Xeon), summing to 21 s.", "r²SCAN single point for the elastic constants, 2 runs (4 atoms, 17×17×17 k-mesh): 47 to 49 s each on 4 vCPUs (Intel Xeon).", "HSEsol single point for the elastic constants, 2 runs (4 atoms, 8×8×8 k-mesh): 69 to 81 s each on 16 vCPUs.", "Together these used 2.0 vCPU-hours."]}}